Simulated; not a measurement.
{"formula": "GeAsP", "space_group": "C2", "property": "lattice thermal conductivity", "of": {"temperature_K": 300}, "method": {"name": "the phonons' Boltzmann equation with three-phonon, four-phonon and isotope scattering, and wave-like tunnelling between branches, on forces from r²SCAN+rVV10", "program": "The DFT code, phono3py 4.13 and FourPhonon 1.3, with our own scripts for the force constants", "known_error": "In our test of r²SCAN+rVV10 near 300 K on 14 crystals of layers or chains, and none of molecules, it was typically a factor of 1.4 from the measured value, and mostly too high."}, "notes": ["As and P are ordered here on sites with like surroundings, over which a real sample may mix them at random. The conductivity is the ordered model's. Scattering by disorder is left out, so the disordered alloy's may be several times lower, above all where it mixes unlike masses.", "The conductivity is a mean over directions, for the perfect lattice as it is at 0 K, whether or not that survives to this temperature.", "The force constants were fitted to the forces in 244 randomly displaced supercells, with Born charges found by perturbation theory with r²SCAN.", "Across weak bonds the value is the least sure: in three layered crystals, other random supercells moved it by 11 to 24%, and the ratio of the best direction to the worst by up to 37%.", "The strongest bonds set the cubic forces' share, which says little of a loosely held atom.", "The carriers' medians are weighted by the heat that each mode carries, and that of the free path needn't be the product of the other two. These medians follow whichever modes still carry the heat, so more scattering can raise them.", "The carriers' speed along a direction is only its part that way, and the figures that name no direction are of the mean.", "Branches are counted from the lowest at each wavevector.", "The phonons' mesh has 2,250 wavevectors, and a listed mode's share of the heat is that of all its equivalent wavevectors together. The modes nearest Γ also stand for the longer waves that the mesh misses, so their shares, and those of the lowest frequencies, depend on the mesh.", "The grains' walls are taken to scatter every phonon. The values by axis within one grain include tunnelling.", "Wavevectors q are in the reciprocal axes of the conventional cell.", "The remaining notes are on the crystal's structure and ground state.", "The gap in r²SCAN+rVV10 is typically 20 to 30% too narrow, by our tests."], "values": {"conductivity_W_per_m_K": 15, "conductivity_by_axis_W_per_m_K": {"a": 5.4, "b": 22, "c": 21}, "principal_conductivities_W_per_m_K": [3.4, 21, 22], "isotopically_pure_conductivity_W_per_m_K": 16, "conductivity_in_100_nm_grains_W_per_m_K": 5.5, "conductivity_by_axis_within_one_100_nm_grain_W_per_m_K": {"a": 2.1, "b": 7.6, "c": 7.2}, "frequency_below_which_heat_is_carried_in_100_nm_grains_cm-1": {"50%": 55, "90%": 119}, "percent_of_heat_by_the_lowest_three_branches_in_100_nm_grains": 84, "lattice_thermal_diffusivity_mm2_per_s": 10, "isochoric_heat_capacity_MJ_per_m3_K": 1.47, "heat_carriers": {"median_free_path_nm": 230, "median_speed_km_per_s": 2.8, "median_lifetime_ps": 78, "percent_of_heat_capacity_that_carries_half_the_heat": 0.68}, "heat_carriers_along_the_best_direction": {"median_speed_km_per_s": 2.6, "median_lifetime_ps": 83, "percent_of_heat_capacity_that_carries_half_the_heat": 0.36}, "heat_carriers_along_the_worst_direction": {"median_speed_km_per_s": 1.1, "median_lifetime_ps": 66, "percent_of_heat_capacity_that_carries_half_the_heat": 0.54}, "frequency_below_which_heat_is_carried_cm-1": {"50%": 38, "90%": 82}, "percent_of_heat_by_frequency_cm-1": {"0 to 20": 12, "20 to 40": 41, "40 to 60": 26, "60 to 80": 10, "80 to 100": 5, "100 to 120": 2, "over 120": 4}, "percent_of_heat_by_branch": {"1": 16, "2": 37, "3": 40, "4": 2, "5": 2, "6": 1, "7 to 18": 2}, "modes_that_carry_the_most_heat": [{"branch": 3, "at": "q = (0, 1/15, 0)", "equivalent_wavevectors": 2, "frequency_cm-1": 20, "speed_km_per_s": 4.5, "lifetime_ps": 740, "percent_of_heat": 4.2}, {"branch": 3, "at": "q = (1/5, 1/15, −1/15)", "equivalent_wavevectors": 4, "frequency_cm-1": 32, "speed_km_per_s": 4.7, "lifetime_ps": 250, "percent_of_heat": 2.9}, {"branch": 3, "at": "q = (0, 1/15, 1/15)", "equivalent_wavevectors": 4, "frequency_cm-1": 31, "speed_km_per_s": 4.8, "lifetime_ps": 240, "percent_of_heat": 2.7}, {"branch": 3, "at": "q = (0, 0, 1/15)", "equivalent_wavevectors": 2, "frequency_cm-1": 21, "speed_km_per_s": 4.5, "lifetime_ps": 410, "percent_of_heat": 2.4}, {"branch": 3, "at": "q = (1/5, 0, −1/15)", "equivalent_wavevectors": 2, "frequency_cm-1": 21, "speed_km_per_s": 4.3, "lifetime_ps": 350, "percent_of_heat": 2.1}, {"branch": 2, "at": "q = (0, 1/15, 0)", "equivalent_wavevectors": 2, "frequency_cm-1": 15, "speed_km_per_s": 3.4, "lifetime_ps": 590, "percent_of_heat": 1.9}, {"branch": 2, "at": "q = (0, 1/15, 1/15)", "equivalent_wavevectors": 4, "frequency_cm-1": 18, "speed_km_per_s": 2.7, "lifetime_ps": 480, "percent_of_heat": 1.8}, {"branch": 3, "at": "q = (1/5, 1/15, 0)", "equivalent_wavevectors": 4, "frequency_cm-1": 24, "speed_km_per_s": 4.0, "lifetime_ps": 210, "percent_of_heat": 1.7}], "heat_capacity_weighted_anharmonic_linewidth_percent_of_frequency": 0.54, "cubic_forces_at_classical_thermal_displacements_percent_of_harmonic": 16, "four_phonon_percent_of_heat_carrying_phonons_scattering": 6, "tunnelling_percent_of_conductivity": 0}, "structure": {"cell": {"a": 12.807, "b": 5.036, "c": 5.041, "beta": 110.36}, "sites": [["Ge", "4c", 0.2499, 0, 0.246], ["As", "4c", 0.1217, 0.6594, 0.2969], ["P", "4c", 0.1329, 0.3314, 0.9783]], "relaxed_in": "r²SCAN+rVV10", "starting_structure": "a calculated one from the Alexandria database"}, "ground_state": {"method": "r²SCAN+rVV10", "program": "dft", "energy_above_hull_meV_per_atom": 60, "magnetic_order": "none"}, "notes_on_the_results": {"notes": ["The direction of the lowest principal value lies along the normal to b and c.", "The conductivity would be 7% higher without four-phonon scattering, and 5% lower in the relaxation-time approximation.", "Our own correction for the longest sound waves, which phono3py's mesh samples poorly, gives 11% of the conductivity.", "By the fitted force constants, the lowest optical mode at Γ is 102 cm⁻¹, with 58% of its kinetic energy on Ge and 32% on As; and the lowest mode of the waves that double the cell, at the zone-boundary point q = (1, 0, 0), is 29 cm⁻¹, moving the atoms mostly along b, with 42% of its kinetic energy on Ge, 42% on As and 16% on P. Under 40 cm⁻¹ the fit can be off by tens of cm⁻¹, and can hide a weak instability. A mode can be low because its atoms are heavy, so these shares needn't show which atom is held most loosely.", "A separate calculation of its harmonic spectrum, by frozen waves, found no imaginary mode at its own wavevectors."]}, "run_times": {"this_property": ["Drawing of randomly displaced supercells: 1 s on 4 vCPUs (AMD EPYC).", "r²SCAN+rVV10 single point, 114 runs: from 5 s (18 atoms, 24 k-points) to 31 s (30 atoms, 24 k-points) on 16 vCPUs, summing to 24 min.", "r²SCAN+rVV10 single point, 134 runs: from 9 s (18 atoms, 16 k-points) to 47 s (24 atoms, 12 k-points) on 4 vCPUs (Intel Xeon), summing to 51 min.", "r²SCAN DFPT permittivity and Born charges with their ground state (6 atoms, 120 k-points, 540-point k-mesh for the density and further k-points of its own for the field's response): 57 s on 16 vCPUs (Intel Xeon).", "phono3py and FourPhonon, phonon Boltzmann transport with three-phonon scattering and randomly sampled four-phonon processes, after a fit of force constants to given forces (6 atoms, 2,250 three-phonon q-points): 5.9 min on 16 vCPUs (AMD EPYC).", "Together these used 12 vCPU-hours."]}}